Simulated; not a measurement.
{"formula": "Pd5Pt2In2", "space_group": "C2/m", "property": "relaxed structure and formation energy", "method": {"name": "r²SCAN", "program": "our DFT code", "known_error": "On alloys and other crystals with few anions or none in our tests, it missed measured formation enthalpies by 0.05 eV per atom and volumes by 1.5% on average. Its competing phases and elements may have used any of our builds. Put on one zero, their energies agreed within 0.13 meV per atom in nine of ten, but about one magnetic run in fifty ended in another state."}, "notes": ["A learned potential took the relaxation's first steps, and DFT finished it. No distortion of lower symmetry was looked for, except any that an order of spins or orbitals brings, so the crystal may be unstable against one.", "The values with spin–orbit coupling rest on a further run, with no atom moved. All the others leave it out. In our tests on six compounds, our DFT code and VASP differed by 0.01 eV per atom on average in the coupling's effect on the formation energy.", "The hull is built from a list of measured and predicted phases of these elements, in the same method. Most of those were relaxed by a learned potential and then loosely by DFT, which in a few left the potential's cell as it was.", "In our tests the cohesive energies of 22 transition metals missed by 0.4 eV per atom on average, and a compound carries its elements' errors in proportion.", "The states at the Fermi level are averaged over about 0.1 eV.", "A label such as Pd1 counts that element's sites, in the structure's order.", "The formation energy is relative to fcc Pd (ferromagnetic in r²SCAN, unlike the real metal; the moments lower that metal by about 10 meV per Pd atom), fcc Pt and tetragonal In.", "Our list of phases has no other structure of this formula, so none was compared."], "structure": {"cell": {"a": 11.424, "b": 4.08, "c": 6.473, "beta": 107.29}, "sites": [["Pd", "2a", 0, 0, 0], ["Pd", "4i", 0.114, 0, 0.6629], ["Pd", "4i", 0.4407, 0, 0.6599], ["Pt", "4i", 0.3384, 0, 0.0057], ["In", "4i", 0.2178, 0, 0.311]], "relaxed_in": "r²SCAN", "before_relaxation": {"source": "a calculated one from the Alexandria database", "space_group": "C2/m", "cell": {"a": 11.537, "b": 4.117, "c": 6.536, "beta": 107.3}, "sites": [["Pd", "2a", 0, 0, 0], ["Pd", "4i", 0.1138, 0, 0.6641], ["Pd", "4i", 0.4407, 0, 0.6601], ["Pt", "4i", 0.3383, 0, 0.0058], ["In", "4i", 0.2178, 0, 0.3109]]}}, "values": {"formation_energy_eV_per_atom": -0.37, "energy_above_hull_meV_per_atom": 74, "cohesive_energy_eV_per_atom": 4.44, "band_gap_eV": 0.0, "states_at_fermi_level_per_eV_per_atom": 0.47, "unenhanced_sommerfeld_coefficient_mJ_per_K2_per_mol_of_atoms": 1.12, "density_g_per_cm3": 13.28, "volume_Å3_per_atom": 16.01, "magnetic_order": "none", "formation_energy_with_spin_orbit_eV_per_atom": -0.359, "band_gap_with_spin_orbit_eV": 0.0, "states_at_fermi_level_with_spin_orbit_per_eV_per_atom": 0.49, "dimensions_of_bonding": 3, "is_polar": false, "nearest_neighbours_Å": {"Pd–In": 2.7, "Pt–In": 2.72}, "neighbours": {"Pd1": "2 In at 2.70 Å, 4 Pt at 2.76 Å and 6 Pd (2 at 2.85 and 4 at 2.93 Å) [cuboctahedron]", "Pd2": "3 In (2 at 2.77 and 1 at 2.86 Å), 6 Pd (1 at 2.82, 2 at 2.84 and 3 at 2.85 Å) and 3 Pt (1 at 2.85 and 2 at 2.89 Å) [cuboctahedron]", "Pd3": "3 In (2 at 2.77 and 1 at 2.86 Å), 7 Pd at 2.79 to 2.93 Å and 2 Pt at 2.79 and 2.82 Å [cuboctahedron]", "Pt": "3 In (1 at 2.72 and 2 at 2.83 Å), 7 Pd at 2.76 to 2.89 Å and 2 Pt at 2.86 Å [cuboctahedron]", "In": "7 Pd (1 at 2.70, 4 at 2.77 and 2 at 2.86 Å), 3 Pt (1 at 2.72 and 2 at 2.83 Å) and 2 In at 3.10 Å [cuboctahedron]"}, "lowest_mixture_of_other_formulas": [{"formula": "Pd3In", "space_group": "I4/mmm", "share_of_atoms": 0.593, "formation_energy_eV_per_atom": -0.503, "structure_is_from": "the Materials Project"}, {"formula": "Pd2Pt3In", "space_group": "Fddd", "share_of_atoms": 0.333, "formation_energy_eV_per_atom": -0.342, "structure_is_by_analogy": true}, {"formula": "Pt3In", "space_group": "Pm-3m", "share_of_atoms": 0.074, "formation_energy_eV_per_atom": -0.433, "structure_is_from": "the Materials Project"}], "energy_above_that_mixture_meV_per_atom": 74}, "notes_on_the_results": {"notes": ["No lower state came from starting with parallel or opposed spins."]}, "run_times": {"relaxation_and_ground_state": ["The learned potential PET-MAD, first guess at the structure, which DFT may not use (9 atoms): 11 s on 4 vCPUs (AMD EPYC).", "Our DFT code, r²SCAN single point, 9 runs (9 atoms): from 14 s (225 k-points, light settings) to 32 s (225 k-points, spin-polarised, light settings) on 4 vCPUs (Intel Xeon), summing to 3.0 min.", "Our DFT code, r²SCAN single point, 5 runs: from 8 s to 28 s (both of those: 18 atoms, 120 k-points, spin-polarised, light settings) on 16 vCPUs, summing to 76 s.", "Our DFT code, r²SCAN relaxation (9 atoms, 288 k-points, 5 steps): 7 s on 16 vCPUs (AMD EPYC).", "Our DFT code, r²SCAN single point with band energies (9 atoms, 300 k-points, bands at 424 k-points): 19 s on 16 vCPUs (Intel Xeon).", "Our DFT code, r²SCAN single point with density of states (9 atoms, 135 k-points, 1,080-point k-mesh for the density of states): 12 s on 16 vCPUs (Intel Xeon).", "Our DFT code, r²SCAN+SOC single point with density of states (9 atoms, 135 k-points, 1,080-point k-mesh for the density of states): 41 s on 16 vCPUs (Intel Xeon).", "Together these used 54 vCPU-minutes."]}}